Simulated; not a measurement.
{"formula": "InSn2I5", "space_group": "I4/mcm", "property": "refractive index and optical absorption", "method": {"name": "r²SCAN+rVV10 by independent particles, moved to HSE06's gap, without excitons, local fields, phonons or spin–orbit coupling", "program": "dft", "known_error": "In our tests on 54 crystals with direct gaps over 1.2 eV, it missed the refractive index measured below the gap by 3% on average, while Abbe numbers were about a quarter too high, and absorption near the edge was often only half the measured."}, "notes": ["If p, d or f levels of I form a band edge, spin–orbit coupling mixes them, which can brighten a weak or forbidden transition, though not one that parity forbids, and can shrink the spread between polarisations.", "The onsets share the error of HSE06's gap. In our tests on 31 oxides and halides of Zn, Cd, Ga, In, Ge, Sn or Sb, HSE06's gap was nearly always narrower than the measured one, by 0.55 eV on average.", "The remaining notes are on the crystal's structure and ground state.", "The gap of a halide in r²SCAN+rVV10 is typically 25 to 35% too narrow, by our tests.", "With spin–orbit coupling a gap in r²SCAN+rVV10 is usually too narrow, so it needn't be nearer the real one than the gap without."], "caution": "Some of these results are doubtful; see the notes after them.", "values": {"refractive_index_at_long_wavelengths": 2.8, "electronic_permittivity": 7.81, "refractive_index_at_589_nm": 3.21, "refractive_index_at_589_nm_by_polarisation": {"across c": 3.29, "along c": 3.04}, "birefringence_at_long_wavelengths": 0.112, "birefringence_at_589_nm": 0.246, "abbe_number": null, "onset_of_direct_absorption_at_1_per_μm_eV": 2.35, "onset_above_band_gap_eV": 0.52, "onset_of_direct_absorption_at_10_per_μm_eV": 2.75, "direct_absorption_at_589_nm_per_μm": 0.032, "efficiency_of_an_ideal_solar_cell_0.5_μm_thick_by_direct_absorption_percent": 12.5}, "structure": {"cell": {"a": 8.766, "c": 15.226}, "sites": [["In", "4a", 0, 0, 0.25], ["Sn", "8h", 0.1724, 0.6724, 0], ["I", "4c", 0, 0, 0], ["I", "16l", 0.159, 0.659, 0.3584]], "relaxed_in": "r²SCAN+rVV10", "starting_structure": "a calculated one from the Materials Project"}, "ground_state": {"method": "r²SCAN+rVV10", "program": "dft", "energy_above_hull_meV_per_atom": 12, "magnetic_order": "none"}, "notes_on_the_results": {"notes": ["Every transition is moved up by 0.40 eV, which makes the least direct gap 1.99 eV, as in HSE06. The band gap in HSE06 is 1.83 eV, and without phonons nothing is absorbed between the two.", "The transition across r²SCAN+rVV10's least direct gap, at Γ, is forbidden or nearly so: its Kane energy 2|p|²/m is under 0.01 eV. The first transition at that point whose mean Kane energy is 1 eV or more lies 0.62 eV higher.", "Direct absorption that is under 1 per μm, but can still matter in a thick piece, begins at the least direct gap of 1.99 eV.", "Some polarisation reaches 1 per μm at 2.33 eV, and at 2.46 eV all of them do, a spread of 0.14 eV. By axis, it is first reached at 2.33 eV across c and 2.46 eV along c.", "Up to 9 eV, the mean ε₂, smoothed, has peaks of 16 at 4.4 eV and 5.4 at 8.3 eV.", "Light of 589 nm lies above the direct gap, so the index there is the real part of a complex one, which we haven't tested and which can change fast with the wavelength. The mean index rises by 0.4256 from 656 to 486 nm, for an Abbe number of 5.2, which doesn't count, since the crystal absorbs at or near those wavelengths.", "Sunlight (AM1.5G) offers 18.9 mA/cm² above the band gap of 1.83 eV, of which a film 500 nm thick on a mirror, with no reflection at its front, absorbs 9.0 by direct transitions. With only the radiative loss of a perfect absorber with that gap, a film's efficiency would be 12.5%.", "Spin–orbit coupling, which is left out, narrows the least direct gap by 0.13 eV, and may move the onsets by as much."]}, "run_times": {"this_property": ["HSE06 single point with band energies (16 atoms, 3×3×3 k-mesh, bands at 6 k-points): 83 s on 16 vCPUs (AMD EPYC).", "r²SCAN+rVV10 single point with independent-particle optics, 2 runs (16 atoms, 32 k-points): 61 s (1 k-point for the optics, 34 empty bands) and 12 min (99 empty bands) on 4 vCPUs (AMD EPYC).", "Together these used 76 vCPU-minutes."]}}